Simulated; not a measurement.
{"formula": "Rb2Ag2MgBr6", "space_group": "C2/m", "property": "relaxed structure and formation energy", "method": {"name": "r²SCAN+rVV10", "program": "dft"}, "notes": ["A learned potential took the relaxation's first steps, and DFT finished it. No distortion of lower symmetry was looked for, except any that an order of spins or orbitals brings, so the crystal may be unstable against one.", "The hull is built from a list of measured and predicted phases of these elements, in the same method. Most of those were relaxed by a learned potential and then loosely by DFT, which in a few left the potential's cell as it was.", "In our tests the cohesive energies of 22 transition metals missed by 0.4 eV per atom on average, and a compound carries its elements' errors in proportion.", "A label such as Br1 counts that element's sites, in the structure's order.", "The formation energy is relative to bcc Rb, fcc Ag, hcp Mg and solid Br₂.", "Our list of phases has no other structure of this formula, so none was compared.", "r²SCAN+rVV10 puts Cu's and Ag's filled d levels too high, so such a compound's gap is typically 1 to 2 eV too narrow, and can close."], "structure": {"cell": {"a": 14.465, "b": 7.486, "c": 7.367, "beta": 120.96}, "sites": [["Rb", "4i", 0.2486, 0, 0.7004], ["Ag", "4i", 0.4187, 0, 0.2851], ["Mg", "2a", 0, 0, 0], ["Br", "4i", 0.2143, 0, 0.1286], ["Br", "8j", 0.0485, 0.245, 0.2952]], "relaxed_in": "r²SCAN+rVV10", "before_relaxation": {"source": "a calculated one from the Alexandria database", "space_group": "C2/m", "cell": {"a": 14.169, "b": 7.837, "c": 7.874, "beta": 120.77}, "sites": [["Rb", "4i", 0.2376, 0, 0.6983], ["Ag", "4i", 0.4325, 0, 0.2777], ["Mg", "2a", 0, 0, 0], ["Br", "4i", 0.2197, 0, 0.12], ["Br", "8j", 0.051, 0.2357, 0.2851]]}}, "values": {"formation_energy_eV_per_atom": -1.294, "energy_above_hull_meV_per_atom": 69, "cohesive_energy_eV_per_atom": 2.99, "band_gap_eV": 2.54, "gap_is_direct": true, "least_direct_gap_eV": 2.54, "density_g_per_cm3": 4.32, "volume_Å3_per_atom": 31.09, "magnetic_order": "none", "dimensions_of_bonding": 3, "is_polar": false, "nearest_neighbours_Å": {"Ag–Br": 2.56, "Mg–Br": 2.65, "Rb–Br": 3.43}, "neighbours": {"Rb": "8 Br at 3.43 to 3.98 Å and 1 Ag at 3.70 Å [4 more Br at 4.69 to 4.70 Å]", "Ag": "5 Br (1 at 2.56, 2 at 2.65 and 2 at 3.45 Å) and 1 Ag at 2.81 Å", "Mg": "6 Br (4 at 2.65 and 2 at 2.74 Å) [MgBr₆ octahedron, angles 87 to 93°]", "Br1": "1 Ag at 2.56 Å, 1 Mg at 2.74 Å and 4 Rb (1 at 3.44, 2 at 3.90 and 1 at 3.98 Å)", "Br2": "1 Mg at 2.65 Å, 2 Ag at 2.65 and 3.45 Å and 2 Rb at 3.43 and 3.49 Å"}, "lowest_mixture_of_other_formulas": [{"formula": "RbMgBr3", "space_group": "P6_3/mmc", "share_of_atoms": 0.455, "formation_energy_eV_per_atom": -1.848, "structure_is_by_analogy": true}, {"formula": "AgBr", "space_group": "Fm-3m", "share_of_atoms": 0.273, "formation_energy_eV_per_atom": -0.436, "structure_is_from": "the Materials Project"}, {"formula": "Rb2AgBr3", "space_group": "Pnma", "share_of_atoms": 0.273, "formation_energy_eV_per_atom": -1.481, "structure_is_from": "the Materials Project"}], "energy_above_that_mixture_meV_per_atom": 69}, "notes_on_the_results": {"notes": ["Through its 5 Br, Ag shares a face with 1 Ag, and corners with 5 Mg. Through its 6 Br, Mg shares corners with 10 Ag. That count leaves out Rb.", "No moments survive from a start with parallel spins.", "The band gap is direct, at Γ."], "on_the_method": {"known_error": "On compounds with a large volume per atom in our tests, it missed measured formation enthalpies by 0.06 eV per atom and volumes by 1.7% on average. Its competing phases and elements may have used any of our builds. Put on one zero, their energies agreed within 0.13 meV per atom in nine of ten, but about one magnetic run in fifty ended in another state."}}, "run_times": {"relaxation_and_ground_state": ["The learned potential PET-MAD, first guess at the structure, which DFT may not use (11 atoms): 16 s on 4 vCPUs (AMD EPYC).", "r²SCAN+rVV10 single point (11 atoms, 3×3×3 k-mesh, spin-polarised): 16 s on 4 vCPUs (Intel Xeon).", "r²SCAN+rVV10 single point (11 atoms, 120 k-points): 8 s on 16 vCPUs (Intel Xeon).", "r²SCAN+rVV10 relaxation (11 atoms, 3×3×3 k-mesh, 6 steps): 11 s on 16 vCPUs (Intel Xeon).", "r²SCAN+rVV10 single point with band energies (11 atoms, 3×3×3 k-mesh, bands at 65 k-points): 8 s on 16 vCPUs (Intel Xeon).", "r²SCAN+rVV10 single point with band energies (11 atoms, 3×3×3 k-mesh, bands at 5 k-points): 11 s on 4 vCPUs (Intel Xeon).", "Together these used 10 vCPU-minutes."]}}